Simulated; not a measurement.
{"property": "hyperfine couplings of a paramagnetic defect, as ESR and ENDOR would see them", "host": "zinc-blende GaAs", "formula": "GaAs", "defect": "Cu on a site of Ga next to S on a site of As", "symbol": "Cu_Ga–S_As", "charge": 0, "spin_S": "1/2", "method": "HSE06 in the plane-wave PAW program VASP 6.6.1 (a patched build), in a supercell at a fixed spin. The starting structure and the spin came from an earlier search over sites, shapes and spins, in r²SCAN and HSE06 in our DFT code.", "no_result": "Its calculation didn't finish. So it has no couplings here, which says nothing of the real defect's.", "run_times": ["an HSE06 relaxation and hyperfine couplings in VASP, with no result as it passed its time limit: 60,004 s on 32 vCPUs (Intel Xeon)."]}